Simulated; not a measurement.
{"formula": "CrCl3", "space_group": "C2/m", "property": "relaxed structure and ground state", "method": {"name": "PBEsol", "program": "dft", "in_general": "The crystal is relaxed with density functional theory in a plane-wave PAW code, using PBEsol, a GGA functional, with spin. DFT starts from a learned potential's guess (PET-MAD or PET-OMat) where that lies near the starting structure, and from the starting structure too where the guess goes far. A few collinear magnetic orders are tried wherever a moment survives, and the relaxation keeps the starting symmetry unless such an order lowers it. All this is at 0 K, for perfectly ordered crystals, without zero-point energy, spin–orbit coupling, a Hubbard U or long-range dispersion forces.", "caveats": ["An early structure has it in P3₂12. This is the accepted one at room temperature, in C2/m."]}, "caution": "Some of these results are doubtful; see the notes after them.", "structure": {"cell": {"a": 5.935, "b": 10.278, "c": 6.452, "beta": 106.67}, "sites": [["Cr", "4g", 0, 0.1667, 0], ["Cl", "4i", 0.2098, 0, 0.2136], ["Cl", "8j", 0.2448, 0.3217, 0.2133]], "relaxed_in": "PBEsol", "starting_structure": "a calculated one from the Materials Project", "before_relaxation": {"space_group": "C2/m", "cell": {"a": 6, "b": 10.383, "c": 6.29, "beta": 107.49}, "sites": [["Cr", "4g", 0, 0.1667, 0], ["Cl", "4i", 0.2135, 0, 0.2234], ["Cl", "8j", 0.2481, 0.3222, 0.2224]]}}, "values": {"volume_Å3_per_atom": 23.56, "density_g_per_cm3": 2.79, "formation_energy_eV_per_atom": -1.18, "band_gap_eV": 1.6, "least_direct_gap_eV": 1.7, "magnetic_order": "ferromagnetic", "net_spin_moment_μB_per_formula_unit": 3.0, "largest_atomic_spin_moment_μB": 2.61}, "notes_on_the_results": {"notes": ["Relaxed CrCl₃: space group C2/m, 8 atoms in the primitive cell, 23.56 Å³ per atom, 2.79 g/cm³", "Neighbours: Cr has 6 Cl at 2.32 Å [CrCl₆ octahedron, angles 85 to 93°]. Cl1 has 2 Cr at 2.32 Å (95° apart). Cl2 has 2 Cr at 2.32 Å (95° apart). The shortest Cr–Cr distance is 3.43 Å.", "The strongest bonds, judged by their lengths, form layers, and the shortest contact between those is Cl–Cl at 3.97 Å.", "Formation energy: −1.180 eV per atom, from bcc Cr (space group Im-3m) and Cl₂ molecules.", "Magnetism: undecided, since the lowest states are too close to rank with confidence. One has opposed spins and no net moment, and the results here are for another, which is ferromagnetic, with a net moment of 3.00 μB per formula unit (μ₀M = 0.371 T). The moments within atomic spheres, whose radii are about 0.4 of each atom's shortest bond and so grow with it, are Cr 2.61 μB.", "No state is clearly lower than this one, of those found from 15 collinear starts. On the structure relaxed from parallel spins, rougher runs with fewer k-points give the states these energies in meV per Cr, by the share of Cr–Cr pairs that are opposed: none at 3.43 Å, all at 6.45 Å and all at 6.51 Å, −0.2; none at 3.43 Å, half at 6.45 Å and half at 6.51 Å, −0.1; parallel, 0; 1/3 at 3.43 Å, all at 6.45 Å and half at 6.51 Å, +2.5; all at 3.43 Å, all at 6.45 Å and none at 6.51 Å, +5.5. With the full k-points, and relaxed only where that promised a gain, the best other state lies 0.2 meV per Cr lower. That is within these runs' error, and here parallel spins are shown. The gap depends on the order: in PBEsol and on the same k-points, the other state, with opposed spins and no net moment, has a gap that is 0.15 eV wider. The list leaves out further states, from +2.5 up.", "Band gap (PBEsol): 1.60 eV, indirect, from the zone-boundary point k = (0, 1, 0) to a point near k = (0.12, 1, 0.38). Both edges belong to the majority spin. The least direct gap within one spin is 1.70 eV, at a point near k = (0.07, 1, 0.35). Here k is in the reciprocal axes of the conventional cell."]}, "run_times": {"this_calculation": ["PBEsol single point, 22 runs: from 3 s (8 atoms, 32 k-points, light settings) to 15 s (32 atoms, 12 k-points, spin-polarised, light settings) on 4 vCPUs (AMD EPYC), summing to 2.0 min.", "PBEsol relaxation (8 atoms, 48 k-points, spin-polarised, 9 steps): 16 s on 4 vCPUs (AMD EPYC).", "PBEsol relaxation, 3 runs (spin-polarised, 2 steps): from 5 s to 16 s (both of those: 8 atoms, 192 k-points) on 16 vCPUs, summing to 27 s.", "PBEsol single point with band energies (8 atoms, 192 k-points, bands at 119 k-points, spin-polarised): 13 s on 16 vCPUs (AMD EPYC).", "PBEsol single point with band energies, 2 runs (8 atoms, 192 k-points, spin-polarised): 11 s (bands at 27 k-points) and 16 s (bands at 58 k-points) on 4 vCPUs (AMD EPYC).", "Together these used 22 vCPU-minutes."]}}